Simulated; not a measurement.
{"formula": "PbSiO3", "space_group": "P2/c", "property": "an error bar on a formation energy", "method": {"name": "BEEF-vdW's ensemble, starting from the crystal as relaxed in r²SCAN", "program": "VASP 6.6.1", "settings": {"compare": "elements"}, "run_in": "BEEF-vdW", "as_run": ["Energies in BEEF-vdW, by VASP. Each spread is one standard deviation over its ensemble of functionals, with the structures and densities held.", "The crystal was relaxed again in BEEF-vdW, and its volume grew by 6.0%."], "by_quantity": ["formation energy: BEEF-vdW, with its ensemble's spread"], "in_general": "The crystal, its elements and competing phases are relaxed in BEEF-vdW, which has an ensemble of variants (Wellendorff et al., 2012). All variants are GGAs with the same dispersion, so their spread misses shared errors. Of our 124 nonmagnetic compounds, 65% had a measured enthalpy within one spread. BEEF-vdW's formation enthalpies averaged 0.18 eV per atom too shallow for insulators, 0.12 for carbides, nitrides and borides, and about right for intermetallics. VASP gives the energies, their parts, forces and stresses, and ASE makes the ensemble's members from the parts. Our own scripts step the structures to their minima, take differences between phases, and work out the members' spread and shares."}, "notes": ["Energies in BEEF-vdW, by VASP. Each spread is one standard deviation over its ensemble of functionals, with the structures and densities held.", "It wasn't set against any competing phase."], "values": {"formation_energy_in_BEEF-vdW_in_eV_per_atom": -2.198, "spread_of_the_formation_energy_over_BEEF-vdW's_ensemble_in_eV_per_atom": 0.202}, "structure": {"cell": {"a": 11.251, "b": 7.059, "c": 13.023, "beta": 119.75}, "sites": [["Pb", "4g", 0.1284, 0.4395, 0.1747], ["Pb", "4g", 0.1998, 0.1942, 0.9002], ["Pb", "4g", 0.4365, 0.117, 0.3464], ["Si", "4g", 0.1382, 0.0943, 0.6079], ["Si", "4g", 0.2497, 0.3194, 0.4623], ["Si", "4g", 0.4634, 0.3729, 0.8456], ["O", "2a", 0, 0, 0], ["O", "2f", 0.5, 0.7268, 0.25], ["O", "4g", 0.1006, 0.2153, 0.695], ["O", "4g", 0.1412, 0.4552, 0.3567], ["O", "4g", 0.1839, 0.2611, 0.5456], ["O", "4g", 0.2465, 0.0734, 0.1688], ["O", "4g", 0.2832, 0.1313, 0.4114], ["O", "4g", 0.3629, 0.4482, 0.2887], ["O", "4g", 0.388, 0.4444, 0.5445], ["O", "4g", 0.4002, 0.209, 0.8912]], "relaxed_in": "r²SCAN", "starting_structure": "a measured one from the Crystallography Open Database"}, "notes_on_the_results": {"notes": ["The crystal was relaxed again in BEEF-vdW, and its volume grew by 6.0%.", "Formation energy: −2.198 eV per atom, with a spread of 0.202, from fcc Pb (space group Fm-3m), Si (space group Fd-3m) and O₂ molecules."], "on_the_method": {"uncertainty_of_the_calculation": {"formation energy": "0.2 eV per atom"}}}, "run_times": {"this_calculation": ["VASP, BEEF-vdW single point, 2 runs (60 atoms): 5.0 min (9 k-points, light settings) and 15 min (24 k-points) on 32 vCPUs.", "The learned potential PET-OMat, finite-difference Hessian to precondition DFT's relaxation (60 atoms): 19 s on 4 vCPUs (AMD EPYC).", "VASP, BEEF-vdW relaxation (60 atoms, 9 k-points, 5 steps): 21 min on 32 vCPUs (AMD EPYC).", "VASP, BEEF-vdW single point with its error ensemble (60 atoms, 24 k-points): 14 min on 32 vCPUs (AMD EPYC).", "VASP, BEEF-vdW single point with its error ensemble, 3 runs: from 15 s (1 atom, 15×15×15 k-mesh) to 4.4 min (2 atoms, 1 k-point, spin-polarised) on 16 vCPUs (AMD EPYC), summing to 5.1 min.", "Together these used 31 vCPU-hours."]}}